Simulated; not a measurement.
{"formula": "RbVI3", "space_group": "P6_3cm", "property": "magnetic ground state among collinear orders", "method": {"name": "r²SCAN+U+rVV10 (U = 1 eV on V)", "program": "dft", "known_error": "On oxides and halides with a U in our tests, it told rightly whether a magnet has a net moment or is an antiferromagnet in 158 of 184, missed measured ordered moments by 0.3 μB on average, and gave an order to 10 of 11 that really have none. Its competing phases and elements may have used any of our builds. Put on one zero, their energies agreed within 0.13 meV per atom in nine of ten, but about one magnetic run in fifty ended in another state."}, "notes": ["The moments are spins alone, and a site's is that within a sphere whose radius is about 0.4 of its atom's shortest bond.", "A label such as V1 counts that element's sites, in the structure's order.", "The values with spin–orbit coupling rest on a further run, with no atom moved and the spins started along c. All the others leave it out.", "In our tests on five chlorides and bromides, the gap in r²SCAN with a U was up to 1.5 eV too narrow."], "caution": "Some of these results are doubtful; see the notes after them.", "structure": {"cell": {"a": 13.767, "c": 6.86}, "sites": [["Rb", "6c", 0.3374, 0, 0], ["V", "2a", 0, 0, 0.1623], ["V", "4b", "1/3", "2/3", 0.3033], ["I", "6c", 0.166, 0, 0.411], ["I", "12d", 0.1683, 0.4995, 0.5541]], "relaxed_in": "r²SCAN+U+rVV10 (U = 1 eV on V)", "starting_structure": "a measured one from the Crystallography Open Database"}, "values": {"magnetic_order": "antiferromagnetic", "kind_of_order_is_decided_in_this_method": true, "net_moment_μB_per_formula_unit": 0.0, "site_moments_μB": {"V1": [2.66, -2.66], "V2": [2.66, -2.66]}, "with_spin_orbit": {"sizes_of_spin_moments_μB": {"V": 2.66}}, "without_it_on_the_same_k_points": {"sizes_of_spin_moments_μB": {"V": 2.66}}, "list_of_orders": [{"order": "the ground state's order (spins opposed in all of the V1–V1 pairs at 3.50 Å, all of the V2–V2 pairs at 3.50 Å, all at 7.90 Å and half of the V1–V2 pairs at 7.98 Å)", "energy_meV_per_magnetic_atom": -46}, {"order": "spins opposed in all of the V1–V1 pairs at 3.50 Å, all of the V2–V2 pairs at 3.50 Å, 2/3 at 7.90 Å and 2/3 of the V1–V2 pairs at 7.98 Å", "energy_meV_per_magnetic_atom": -45}, {"order": "spins opposed in all of the V1–V1 pairs at 3.50 Å, all of the V2–V2 pairs at 3.50 Å, 2/3 at 7.90 Å and 1/3 of the V1–V2 pairs at 7.98 Å", "energy_meV_per_magnetic_atom": -45}, {"order": "parallel spins", "energy_meV_per_magnetic_atom": 0}]}, "measured": ["The measured magnetic order is antiferromagnetic, by neutron scattering, at low temperature (quoted by Collins and Petrenko, arXiv:cond-mat/9706153, 1997).", "The measured ordered moment of its V atoms is 1.44 μB, at a low temperature, by neutron scattering (quoted by Collins and Petrenko, arXiv:cond-mat/9706153, 1997).", "A real order can be non-collinear, or repeat over a longer distance than any of the few arrangements that are calculated.", "An ordered moment that is measured by neutrons includes the orbital part, and in an antiferromagnet is lowered by zero-point fluctuations of the spins, while a calculated one is the spin within a sphere."], "ground_state": {"method": "r²SCAN+U+rVV10", "program": "dft", "energy_above_hull_meV_per_atom": 2}, "notes_on_the_results": {"notes": ["By their coarse meshes of k-points, the list's energies can be several meV off.", "Spins are opposed in all of the V1–V1 pairs at 3.43 Å and in all of the V2–V2 pairs at 3.43 Å. The spins form (101) layers 1.1 to 1.9 Å apart, two up and two down.", "This is the lowest state found from 23 collinear starts. The list's distances and energies, per V, are from rougher runs with fewer k-points, on the structure relaxed from parallel spins. With the two compared states relaxed and with the full k-points, this state lies 51 meV per V below parallel spins. The list leaves out further states, from −45 up.", "In its magnetic order, a distortion shifts atoms by up to 0.02 Å, which is averaged out in the structure that is given."]}}